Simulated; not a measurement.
{"formula": "Rb3OI", "space_group": "P6_3/mmc", "property": "lattice thermal conductivity", "of": {"temperature_K": 600}, "method": {"name": "the phonons' Boltzmann equation with three-phonon, four-phonon and isotope scattering, and wave-like tunnelling between branches, on forces from r²SCAN+rVV10", "program": "The DFT code, phono3py 4.13 and FourPhonon 1.3, with our own scripts for the force constants", "known_error": "In our tests near 300 K, some in PBEsol, crystals that were too anharmonic for this method or had imaginary modes came out at 0.3 to 4 times the measured value."}, "notes": ["The crystal is taken as perfectly ordered, and any mixing of its elements on one kind of site, as in a solid solution, would usually lower the conductivity, and greatly if their masses differ widely.", "An element's sites are numbered in the order in which the structure lists them.", "Wavevectors q are in the reciprocal axes of the conventional cell.", "The values leave out spin–orbit coupling."], "caution": "Some of these results are doubtful; see the notes after them.", "values": {"conductivity_W_per_m_K": null}, "structure": {"cell": {"a": 7.791, "c": 19.531}, "sites": [["Rb", "6h", 0.4833, 0.9666, 0.25], ["Rb", "12k", 0.166, 0.332, 0.0812], ["O", "2a", 0, 0, 0], ["O", "4f", "1/3", "2/3", 0.1599], ["I", "2b", 0, 0, 0.25], ["I", "4f", "1/3", "2/3", 0.5854]], "relaxed_in": "r²SCAN+rVV10", "starting_structure": "a calculated one from the Materials Project"}, "ground_state": {"method": "r²SCAN+rVV10", "program": "dft", "energy_above_hull_meV_per_atom": 0, "magnetic_order": "none"}, "notes_on_the_results": {"notes": ["The conductivity isn't settled, since in displacements as large as thermal motion's at 600 K the cubic forces are 43.0% of the harmonic ones, and we trust force constants of the lattice at rest only up to 30%. The fitted force constants give no imaginary phonon.", "Its phonons' widths are on average 34.6% of their frequencies, counting none as over 100%, where we trust this perturbation theory only up to 8%. Without four-phonon scattering, whose calculated rates are unsure once they are so high, the mean width would be 14.0%. The solution itself came to 0.21 W/(m K), as a mean over directions. That and the figures below may be far off, and count as no values. In our tests, crystals that were too anharmonic mostly came out at 0.4 to 0.9 times their measured conductivities, but CuI at 4 times. The force constants were fitted to the forces in 44 randomly displaced supercells, with Born charges found by perturbation theory with r²SCAN.", "By direction, the solution came to 0.19 W/(m K) in the plane of a and b, and 0.24 along c.", "The heat capacity is 1.20 MJ/(m³ K). In displacements as large as classical thermal motion's, the cubic forces are 43% of the harmonic ones. The strongest bonds set that figure, which says little of a loosely held atom. Over all the modes, most of which carry little heat, the phonons' widths are on average 34.6% of their frequencies, and would be 14.0% without four-phonon scattering. Four-phonon collisions make 33% of the scattering of those that carry the heat.", "Half of the heat is carried by phonons below 27 cm⁻¹, and nine tenths below 239, in a spectrum that reaches 320 and whose widest gap runs from 140 to 195. Half is carried by free paths of over 0.84 nm, in modes that hold 1.8% of the heat capacity. Half is carried by phonons that are faster than 1.4 km/s, and half by those that live longer than 0.63 ps. These medians follow whichever modes still carry the heat, so more scattering can raise them.", "By frequency, in steps of 50 cm⁻¹ from zero, the shares of the heat are 61, 9, 12, 0, 11 and 8%. By branch, counted from the lowest at each wavevector, the first 6 carry 15, 17, 13, 4, 3 and 1%, and the other 84 together 48%.", "These are the 8 modes with the largest shares of the heat on this mesh of 147 wavevectors, each with its number of equivalent wavevectors, its frequency, speed and lifetime, and their joint share: branch 3 at q = (1/7, 0, 0), ×6, 19 cm⁻¹, 2.6 km/s, 2.1 ps, 7.4%; branch 2 at q = (1/7, 0, 1/3), ×12, 14 cm⁻¹, 1.5 km/s, 3.7 ps, 7.1%; branch 1 at q = (1/7, 0, 0), ×6, 11 cm⁻¹, 1.5 km/s, 4.7 ps, 5.5%; branch 1 at q = (1/7, 0, 1/3), ×12, 14 cm⁻¹, 1.4 km/s, 2.2 ps, 4.0%; branch 2 at q = (1/7, 0, 0), ×6, 11 cm⁻¹, 1.5 km/s, 2.7 ps, 3.4%; branch 3 at q = (0, 0, 1/3), ×2, 16 cm⁻¹, 2.7 km/s, 2.6 ps, 3.1%; branch 5 at q = (1/7, 0, 1/3), ×12, 24 cm⁻¹, 2.0 km/s, 0.56 ps, 2.1%; branch 2 at q = (1/7, 1/7, 1/3), ×12, 20 cm⁻¹, 1.4 km/s, 1.4 ps, 1.8%. The modes nearest Γ also stand for the longer waves that the mesh misses, so their shares, and those of the lowest frequencies, depend on the mesh. The four-phonon rates are sampled at random, so the lifetime and share of a mode that is scattered mostly that way can be far off.", "It would be 26% higher without four-phonon scattering, the same with one isotope of each element, and the same by relaxation times, which treat every collision as resisting the flow. Tunnelling between modes gives 72% of it, or 0.15 W/(m K), which is left out of the shares of the heat above. Our own correction for the longest sound waves, which phono3py's mesh samples poorly, gives 4% of the conductivity. In grains of 100 nm, whose walls scatter every phonon, it is 0.21 W/(m K), or 100% as much. That includes 0.15 W/(m K) of tunnelling, which was calculated again with the walls' scattering added to the modes' widths. Of the heat in those grains, tunnelling aside, half is carried below 29 cm⁻¹ and nine tenths below 239, and the lowest three branches carry 43%. With tunnelling, the conductivity within such a grain is 0.19 W/(m K) along a, 0.19 along b and 0.24 along c. Tunnelling isn't calculated again for the mean values without four-phonon scattering and with one isotope of each element, but is held at 0.15 W/(m K).", "By the fitted force constants, the lowest optical mode at Γ is 21 cm⁻¹, moving the atoms mostly perpendicular to c, with 71% of its kinetic energy on Rb (67% on Rb2) and 27% on I (27% on I2); and the lowest mode of the waves that double the cell, at A, is 13 cm⁻¹, moving the atoms mostly perpendicular to c, with 65% of its kinetic energy on Rb (49% on Rb2 and 17% on Rb1) and 31% on I (23% on I2). Under 40 cm⁻¹ the fit can be off by tens of cm⁻¹, and can hide a weak instability. A mode can be low because its atoms are heavy, so these shares needn't show which atom is held most loosely.", "At 600 K its phonons are strongly damped. Heat then also shifts their frequencies, which is left out, and can change the value by a third or more.", "A separate calculation of its harmonic spectrum, by frozen waves, found no imaginary mode at its own wavevectors.", "The remaining notes are on the crystal's structure and ground state.", "At its size, the gap in r²SCAN+rVV10 is typically 20 to 40% too narrow, by our tests, and can be under half the real one."]}, "run_times": {"this_property": ["Drawing of randomly displaced supercells: 2 s on 4 vCPUs (AMD EPYC).", "r²SCAN+rVV10 single point, 48 runs: from 24 s (90 atoms, 3 k-points) to 3.8 min (150 atoms, 2×2×2 k-mesh) on 16 vCPUs (AMD EPYC), summing to 46 min.", "r²SCAN DFPT permittivity and Born charges with their ground state (30 atoms, 32 k-points, further k-points of its own for the field's response): 81 s on 16 vCPUs (AMD EPYC).", "phono3py and FourPhonon, phonon Boltzmann transport with three-phonon scattering and randomly sampled four-phonon processes, after a fit of force constants to given forces (30 atoms, 147 three-phonon q-points): 4.5 min on 16 vCPUs (Intel Xeon).", "Together these used 14 vCPU-hours."]}}